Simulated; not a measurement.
{"formula": "HgCd2Te2Se", "space_group": "Cmc2_1", "property": "electronic permittivity and Born charges", "method": {"name": "HSE06 perturbation theory, with the ions held, on the structure from r²SCAN+rVV10", "program": "dft", "known_error": "In our tests of HSE06 on 19 crystals without moments, the electronic permittivity was typically 2% from the measured one, and at worst 35% too low."}, "notes": ["The structure's stability wasn't tested in HSE06.", "The values leave out spin–orbit coupling.", "The remaining notes are on the crystal's structure and ground state.", "Without spin–orbit coupling, a narrow gap in r²SCAN+rVV10 of a compound of Sb, Te, Hg or Tl can be too wide as well as too narrow.", "With spin–orbit coupling a gap in r²SCAN+rVV10 is usually too narrow, so it needn't be nearer the real one than the gap without."], "caution": "Some of these results are doubtful; see the notes after them.", "structure": {"cell": {"a": 13.528, "b": 7.801, "c": 7.404}, "sites": [["Hg", "4a", 0, 0.1631, 0], ["Cd", "8b", 0.158, 0.3232, 0.4751], ["Te", "8b", 0.1656, 0.3336, 0.8561], ["Se", "4a", 0, 0.1575, 0.361]], "relaxed_in": "r²SCAN+rVV10", "starting_structure": "a calculated one from the Alexandria database"}, "values": {"electronic_permittivity": null, "refractive_index": null, "principal_refractive_indices": null, "birefringence": null, "reflectance_below_the_gap": null, "electronic_polarisability_Å3_per_formula_unit": null, "electronic_permittivity_tensor": null, "born_charges_e": null}, "ground_state": {"method": "r²SCAN+rVV10", "program": "dft", "energy_above_hull_meV_per_atom": 35, "magnetic_order": "none"}, "notes_on_the_results": {"notes": ["The numbers that follow are only as calculated, and are too unsure to count as results. The response to a field didn't converge with the k-points of our usual mesh, and no finer one was run.", "Electronic permittivity ε∞, with the ions held: 7.36 along a, 7.29 along b and 7.54 along c, with a mean of 7.40. Well below the gap and above the vibrations, the mean gives a refractive index of 2.719, and the birefringence is 0.046.", "Born charges in e, as means over directions: Hg +2.72, Cd +2.23, Te −2.24, Se −2.69.", "Where the gap without exact exchange is narrow or closed, as it is here, HSE06's electronic permittivity can be far off."]}, "run_times": {"this_property": ["HSE06 single point (12 atoms, 3×3×3 k-mesh): 40 s on 16 vCPUs (AMD EPYC).", "HSE06 DFPT permittivity and Born charges with their ground state (12 atoms, 3×3×3 k-mesh): 22 min on 32 vCPUs (AMD EPYC).", "Together these used 12 vCPU-hours."]}}